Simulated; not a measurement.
{"formula": "Ba5InI4", "space_group": "I4/m", "property": "electric field gradients and quadrupole couplings", "method": {"name": "r²SCAN+rVV10", "program": "dft", "known_error": "In our tests on 74 crystals, 83 quadrupole couplings of various elements lay typically 10% from the measured ones, and within 25% four times in five, though small ones can be far off."}, "notes": ["The gradients are for atoms at rest. Vzz is the tensor's principal value of largest size. A coupling is the size of eQVzz/h, for the isotope's tabulated quadrupole moment Q (Stone, IAEA, INDC(NDS)-0833, 2021). A site's number counts its element's sites in the structure's order.", "Spin–orbit coupling is left out, which can move the gradients at and beside In and I. In our tests it moved some heavy elements' by next to nothing, and Bi's in Bi₂Se₃ by over half."], "caution": "Some of these results are doubtful; see the notes after them.", "values": {"sites": {"Ba1": {"Vzz_1e21_V_per_m2": -15.6, "asymmetry": 0.0, "isotope": "137Ba", "quadrupole_coupling_size_MHz": 88.9, "highest_NQR_line_MHz": 44.5}, "Ba2": {"Vzz_1e21_V_per_m2": -7.76, "asymmetry": 0.11, "isotope": "137Ba", "quadrupole_coupling_size_MHz": 44.3, "highest_NQR_line_MHz": 22.2}, "In": {"Vzz_1e21_V_per_m2": 4.54, "asymmetry": 0.0, "isotope": "115In", "quadrupole_coupling_size_MHz": 84.7, "highest_NQR_line_MHz": 14.1}, "I": {"Vzz_1e21_V_per_m2": -2.81, "asymmetry": 0.85, "Vzz_axis": "at right angles to c (towards a neighbouring Ba)", "isotope": "127I", "quadrupole_coupling_size_MHz": 46.8, "highest_NQR_line_MHz": 12.7}}}, "structure": {"cell": {"a": 11.176, "c": 7.011}, "sites": [["Ba", "2a", 0, 0, 0], ["Ba", "8h", 0.2144, 0.4001, 0], ["In", "2b", 0, 0, 0.5], ["I", "8h", 0.0937, 0.6921, 0]], "relaxed_in": "r²SCAN+rVV10", "starting_structure": "a calculated one from the Alexandria database"}, "ground_state": {"method": "r²SCAN+rVV10", "program": "dft", "energy_above_hull_meV_per_atom": 0, "magnetic_order": "none"}, "notes_on_the_results": {"notes": ["By Löwdin's projections, I's p orbital along the axis of Vzz holds 1.75 electrons, and the two across it 1.74 each on average. These counts move charge from anions to cations, so they compare only between sites with like neighbours, and to about 0.03 electron. In our tests an imbalance of under 0.2 electron followed the gradient poorly.", "At Ba1, Ba2 and In, a coarser mesh of k-points may change the gradient by up to a quarter, or by 0.04 × 10²¹ V/m² where it is small.", "Where the asymmetry is near 1, Vzz's sign and axis say little."]}, "run_times": {"this_property": ["r²SCAN+rVV10 single point with electric field gradients, 2 runs (10 atoms): 36 s (500 k-points) and 54 s (1,215 k-points) on 16 vCPUs (Intel Xeon).", "r²SCAN+rVV10 single point (10 atoms, 256 k-points): 9 s on 16 vCPUs (AMD EPYC).", "Together these used 26 vCPU-minutes."]}}